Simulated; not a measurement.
{"formula": "ZnSb", "space_group": "Pbca", "property": "point defect", "of": {"defect": "As on Sb's site"}, "method": {"name": "HSE06 supercell at one k-point, with the atoms held where r²SCAN left them after a search in PBEsol, and corrected for its size", "program": "VASP 6.6.1, with our DFT code for the band gap and the permittivities, and pydefect 0.10.1 for the correction", "known_error": "This sort of defect wasn't checked systematically, but donors' levels deeper than 0.1 eV were 0.3 eV from measured ones on average, and anion vacancies' 0.5 eV."}, "notes": ["Charges from +2 to −2 were calculated, in a supercell of 48 atoms whose images lie 9.9 Å apart. There, at one mean-value k-point, away from Γ, VASP relaxed 16 defect structures with PBEsol, and then, with r²SCAN, the best at each charge that the defect held. A relaxation stops, often at its first step in the second functional, once it is predicted to gain under 4 meV more in the first or 8 meV in the second, and that gain is counted. One that runs out of steps may have up to 50 meV left. The size correction (after Kumagai and Oba) uses a static permittivity of 24 to 30 by axis.", "An electron that might trap itself beside it wasn't sought. Only the nearest neighbours are listed, so longer bonds may be left out."], "caution": "Some of these results are doubtful; see the notes after them.", "structure": {"cell": {"a": 6.218, "b": 7.732, "c": 8.136}, "sites": [["Zn", "8c", 0.0366, 0.1041, 0.1267], ["Sb", "8c", 0.1416, 0.5832, 0.8913]], "relaxed_in": "r²SCAN", "starting_structure": "a measured one from the Crystallography Open Database"}, "values": {"host_band_gap_eV": 0.62, "stable_charges": [0], "transition_levels": []}, "ground_state": {"method": "r²SCAN", "program": "our DFT code", "energy_above_hull_meV_per_atom": 1, "magnetic_order": "none"}, "notes_on_the_results": {"notes": ["VASP then ran HSE06 on two of the defect's structures and on the perfect cell, with the atoms held. Those are the states that were stable in r²SCAN or might become so, and the hybrid hasn't tested any other charge. The valence-band top is the perfect cell's highest level, moved by r²SCAN's step from its k-point to the true top, and the gap of 0.6 eV is HSE06's by our DFT code. These values leave out spin–orbit coupling, which narrows the ground state's gap by 0.02 eV.", "The defect is neutral at every Fermi level, with no level found in the gap. No positive state was found to be stable in the gap. No negative state was found to be stable in the gap (though the crossing (0/−2) lies only 0.10 eV inside the conduction band).", "Counting from the valence-band top, the study from r²SCAN's energies, in the same gap, has (0/−2) at 0.60 eV.", "At a charge of 0, it has 4 Zn at 2.52 to 2.78 Å and 1 Sb at 2.65 Å, where Sb had 4 Zn at 2.66 to 2.85 Å and 1 Sb at 2.81 Å.", "Another form of this crystal is 2 meV per atom lower, so this one may be unstable to a distortion that this supercell can't hold.", "The remaining notes are on the crystal's structure and ground state.", "In r²SCAN, a gap as narrow as this crystal's is often half the real one, or less."]}, "run_times": {"this_property": ["Our DFT code, r²SCAN single point (16 atoms, 24 k-points): 13 s on 4 vCPUs (AMD EPYC).", "Our DFT code, HSE06 single point with band energies (16 atoms, 54 k-points, bands at 8 k-points): 8.9 min on 16 vCPUs (AMD EPYC).", "Our DFT code, r²SCAN single point with band energies (16 atoms, 54 k-points, bands at 4 k-points): 18 s on 4 vCPUs (AMD EPYC).", "Our DFT code, r²SCAN DFPT Γ-point phonons, permittivity and Born charges with their ground state (16 atoms, 96 k-points, 8×8×8 k-mesh for the density and further k-points of its own for the field's response): 6.2 min on 16 vCPUs (AMD EPYC).", "pydefect, finite-size charge corrections, 15 runs: 2 s each on 4 vCPUs, summing to 30 s.", "Its runs, timed or not, include those on the perfect crystal, and the semilocal search for the defect's structures."]}}